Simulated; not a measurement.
{"formula": "HgBeS2", "space_group": "Pna2_1", "property": "surface energy and band edges", "of": {"face": "(0 1 0)", "termination": "S, with HgBe at 0.23 Å beneath it as cut"}, "method": {"name": "r²SCAN on a slab, with HSE06 for the band edges that are marked so", "program": "dft", "known_error": "In our tests on ten faces, ionisation energies were on average 0.4 eV off in HSE06 and 0.8 in r²SCAN, and up to 1.1 and 1.7 too low (MgO), and seven faces' affinities 0.3 and 0.4 eV off on average, and up to 0.9 and 1.2; the surface energy is untested."}, "notes": ["The cut breaks 5.0 Be–S (2.12 Å) and 5.0 Hg–S (2.56 Å) bonds per nm², for the two new faces together.", "The slab is bare and stoichiometric. A learned potential (PET-OMat) chose its cut and starting positions, from which r²SCAN relaxed it, with its middle held. A reconstruction may have been missed.", "The values leave out spin–orbit coupling.", "The remaining notes are on the crystal's structure and ground state.", "The gap in r²SCAN is typically 20 to 30% too narrow, by our tests."], "structure": {"cell": {"a": 6.446, "b": 7.65, "c": 6.249}, "sites": [["Hg", "4a", 0.0867, 0.1249, 0], ["Be", "4a", 0.0701, 0.6254, 0.0065], ["S", "4a", 0.0507, 0.5936, 0.6683], ["S", "4a", 0.1122, 0.1553, 0.5956]], "relaxed_in": "r²SCAN", "starting_structure": "a calculated one from the Alexandria database", "slab": {"atoms": 48, "thickness_A": 22.9, "surface_cell": {"a": 6.25, "b": 6.45, "gamma": 90.0}}}, "values": {"surface_energy_J_per_m2": 0.36, "ionisation_energy_eV": 6.17, "electron_affinity_eV": 4.2, "ionisation_energy_hse06_eV": 6.52, "electron_affinity_hse06_eV": 3.95, "gap_at_face_eV": 1.97, "tensile_surface_stress_averaged_over_directions_N_per_m": 0.1, "outer_atoms_move_out_from_slab_middle_A": {"S": 0.08}}, "ground_state": {"method": "r²SCAN", "program": "dft", "energy_above_hull_meV_per_atom": 44, "magnetic_order": "none"}, "run_times": {"this_property": ["The learned potential PET-OMat, first guess at the structure, which DFT may not use (16 atoms): 11 s on 4 vCPUs (AMD EPYC).", "The learned potential PET-OMat, screening and relaxations of candidate slabs, 3 runs (at most 128 atoms): from 45 s (1 face) to 9.3 min (14 faces) on 16 vCPUs (AMD EPYC), summing to 11 min.", "r²SCAN relaxation in a fixed cell, 8 runs (cell with vacuum): from 16 s (32 atoms, 9 k-points, 4 steps) to 61 s (80 atoms, 6 k-points, 7 steps) on 16 vCPUs (AMD EPYC), summing to 4.2 min.", "r²SCAN single point, 12 runs (cell with vacuum): from 11 s (48 atoms, 4 k-points) to 42 s (80 atoms, 8 k-points) on 16 vCPUs (AMD EPYC), summing to 4.7 min.", "r²SCAN single point, 5 runs: from 14 s (16 atoms, 48 k-points) to 20 s (32 atoms, 4 k-points, cell with vacuum) on 4 vCPUs (AMD EPYC), summing to 86 s.", "r²SCAN single point with band energies, 4 runs (cell with vacuum): from 44 s (48 atoms, 12 k-points, bands at 20 k-points) to 1.7 min (80 atoms, 8 k-points, bands at 17 k-points) on 16 vCPUs (AMD EPYC), summing to 5.1 min.", "r²SCAN single point with band energies (16 atoms, 36 k-points, bands at 1 k-point): 11 s on 4 vCPUs (AMD EPYC).", "HSE06 single point, 5 runs: from 22 s (16 atoms, 36 k-points) to 65 s (48 atoms, 4 k-points, cell with vacuum) on 16 vCPUs (AMD EPYC), summing to 3.3 min.", "Together these used 7.6 vCPU-hours.", "These runs were for 4 cuts of its faces together."]}}